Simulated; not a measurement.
{"formula": "Mg2Si2AsP3", "space_group": "C2", "property": "point defect", "of": {"defect": "Al on Si's site"}, "method": {"name": "r²SCAN supercell at one k-point, searched from several starting structures in PBEsol, corrected for its size, and set against HSE06's band edges", "program": "VASP 6.6.1, with our DFT code for the band edges and the permittivity, and pydefect 0.10.1 for the correction", "known_error": "Twenty-four acceptors' levels were 0.26 eV from measured ones on average, and mostly too deep; formation energies were 0.5 eV off for Schottky and Frenkel pairs, nearly all in halides, and a like calculation of neutral oxygen vacancies was 0.8 eV off."}, "notes": ["Charges from +3 to −1 were calculated, in a supercell of 48 atoms whose images lie 10.5 Å apart. There, at one mean-value k-point, away from Γ, VASP relaxed 14 defect structures with PBEsol, and then, with r²SCAN, the best at each charge that the defect held. A relaxation stops, often at its first step in the second functional, once it is predicted to gain under 4 meV more in the first or 8 meV in the second, and that gain is counted. One that runs out of steps may have up to 50 meV left. The size correction (after Kumagai and Oba) uses a static permittivity of 10.2 to 10.6 by axis.", "The remaining notes are on the crystal's structure and ground state.", "The gap in r²SCAN is typically 20 to 30% too narrow, by our tests."], "caution": "Some of these results are doubtful; see the notes after them.", "values": {"host_band_gap_eV": 1.93, "stable_charges": [0, -1], "transition_levels": [{"charges": "0/-1", "above_valence_band_eV": 0.05, "below_conduction_band_eV": 1.88, "kind": "probably a shallow acceptor"}], "formation_energy_with_fermi_level_at_valence_band_top_eV": {"+1": 2.11, "0": 1.64, "-1": 1.69}, "formation_energy_with_fermi_level_in_mid_gap_eV": 0.73, "growth_for_these_energies": {"favours_the_defect": "most", "chemical_potentials_from_elements_at_0_K_eV": {"Al": -1.22, "Si": -0.28}, "in_equilibrium_with": ["solid MgSiP₂ from the Materials Project", "solid AlP from the Materials Project", "solid Mg₃As₂ from the Materials Project", "solid MgAs₄ from the Materials Project"]}, "unpaired_electrons": {"0": 1, "-1": 0}}, "structure": {"cell": {"a": 11.771, "b": 5.752, "c": 5.788, "beta": 118.86}, "sites": [["Mg", "4c", 0.129, 0, 0.8723], ["Si", "4c", 0.127, 0.512, 0.3821], ["As", "2a", 0, 0.2937, 0], ["P", "2b", 0, 0.7171, 0.5], ["P", "4c", 0.2502, 0.2594, 0.7063]], "relaxed_in": "r²SCAN", "starting_structure": "a calculated one from the Open Quantum Materials Database"}, "ground_state": {"method": "r²SCAN", "program": "our DFT code", "energy_above_hull_meV_per_atom": 3, "magnetic_order": "none"}, "notes_on_the_results": {"notes": ["Aligned by the mean electrostatic potential, HSE06's valence-band top lies 0.29 eV below r²SCAN's, and its conduction-band bottom 0.07 eV above r²SCAN's, whose gap is 1.58 eV with the supercell's settings. Unless it is said below, a deep level stays put while those edges move, so its depth changes by that edge's shift.", "At a charge of 0 the hole has a wide orbital made of the band's own states, so that hole's energy is counted from the valence-band top, and moves with it from r²SCAN to HSE06.", "At a charge of −1, it has 3 P at 2.34 Å and 1 As at 2.43 Å, where Si had 3 P at 2.26 Å and 1 As at 2.35 Å. At a charge of 0, with one unpaired electron and 57% of the atoms' spin on three As and four P, it has 3 P at 2.33 to 2.36 Å and 1 As at 2.43 Å, where Si had 3 P at 2.26 Å and 1 As at 2.35 Å.", "At a charge of +1 it or the atoms near it can rearrange, but the best such structure that was found misses being stable by 0.47 eV where it comes nearest: it has 3 P at 2.24 to 2.48 Å and 1 As at 2.34 Å, where Si had 3 P at 2.26 Å and 1 As at 2.35 Å, and lies 0.4 Å off the site, and one P atom has moved 1.1 Å off its site.", "These energies put the crystal 3 meV per atom above its competing phases of other formulas, which is within the functional's error, so it is taken as level with them, which narrows the chemical potentials' range or fixes them.", "With the Fermi level at the valence-band top, the formation energy is 3.17 eV at a charge of +3 and 2.09 eV at +2. By these runs those charges are never stable, and in a larger cell the defect may not keep them.", "With the Fermi level less than 0.24 eV below the conduction-band bottom its energy is below zero, so it would form until it had pushed the Fermi level back.", "The level (0/−1) is probably shallow, since nearly all of its depth is the correction for the cell's size. Only the nearest neighbours are listed, so longer bonds may be left out."]}, "run_times": {"this_property": ["Our DFT code, r²SCAN single point (8 atoms, 60 k-points): 11 s on 4 vCPUs (AMD EPYC).", "Our DFT code, HSE06 single point with band energies (8 atoms, 60 k-points, bands at 4 k-points): 62 s on 16 vCPUs (AMD EPYC).", "Our DFT code, r²SCAN single point with band energies (8 atoms, 5×5×5 k-mesh, bands at 4 k-points): 10 s on 4 vCPUs (AMD EPYC).", "Our DFT code, r²SCAN DFPT Γ-point phonons, permittivity and Born charges with their ground state (8 atoms, 96 k-points, further k-points of its own for the field's response): 38 s on 16 vCPUs (AMD EPYC).", "pydefect, finite-size charge corrections, 15 runs: 2 to 3 s each on 4 vCPUs (AMD EPYC), summing to 42 s.", "Its runs, timed or not, include those on the perfect crystal, and any on an element, but not those behind its hull of competing phases."]}}